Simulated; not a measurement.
{"formula": "Fe2Rh5ZnB2", "space_group": "P4/mbm", "property": "orbital make-up of the electronic states", "method": {"name": "r²SCAN, with Löwdin's projections of the states", "program": "our DFT code", "known_error": "In our tests on 61 crystals, our DFT code and VASP agreed within 0.05 eV on a centre and 1 point on a share nine times in ten, but another choice of orbitals often changes a share by 10 to 60% of itself, and typically moves a centre by 0.1 eV, or by 0.3 for an early metal's d and 0.7 for a metal's p."}, "notes": ["Our DFT code projects the states on free atoms' orbitals, made orthogonal by Löwdin's method, and our own script averages over energy, so counts and shares are approximate.", "A shell's centre is the mean energy of the middle 80% of its filled states, over all its element's atoms, and its marks are the means around their 10% and 90% points. Its count includes its share of the bonds, so a formally empty shell has one too.", "In our tests against measurement (in arXiv:1505.05245 and arXiv:2007.11150), r²SCAN put the d states of Zn and Cd 1.6 to 3.2 eV too high.", "Energies are from the Fermi level, and states are counted down to −12 eV, or −17 for Zn 3d and B 2p. A shell may have gaps between its marks, so its centre is a mean and needn't be a level. Weight in a distant band can pull a mark far out, and the centre too.", "Densities of states are of both spins, and are converged to about 5%, except beside narrow peaks and in dips. Those at the Fermi level are averaged over about 0.1 eV, so beside a steep edge they take in its tail.", "The rest of the states lies in shells that aren't named, such as most elements' outer s, or in no orbital, as between the atoms. Most metals' empty p shells aren't projected on, so their neighbours' counts and shares take in part of that weight.", "The remaining notes are on the crystal's structure and ground state.", "r²SCAN puts the magnetic metals Cr, Fe and Co too low in energy beside many of their compounds, so one that has been made can seem unstable, most of all where that element is among its competing phases.", "r²SCAN can give a metal moments that are too large, or that the real one lacks, and can choose the wrong order."], "structure": {"cell": {"a": 9.214, "c": 2.871}, "sites": [["Fe", "4g", 0.1771, 0.6771, 0], ["Rh", "2c", 0, 0.5, 0.5], ["Rh", "8j", 0.0719, 0.2147, 0.5], ["Zn", "2a", 0, 0, 0], ["B", "4g", 0.3716, 0.8716, 0]], "relaxed_in": "r²SCAN", "starting_structure": "a calculated one from the Alexandria database"}, "values": {"filled_shells": {"Fe 3d": {"electrons_per_atom": 6.4, "centre_eV": -3.9, "lower_mark_eV": -5.5, "upper_mark_eV": -1.2}, "Rh 4d": {"electrons_per_atom": 8.4, "centre_eV": -3.13, "lower_mark_eV": -6.1, "upper_mark_eV": -1.1}, "Zn 3d": {"electrons_per_atom": 9.9, "centre_eV": -7.23, "lower_mark_eV": -7.6, "upper_mark_eV": -6.1}, "B 2p": {"electrons_per_atom": 2.4, "centre_eV": -4.99, "lower_mark_eV": -7.0, "upper_mark_eV": -1.8}}, "states_at_the_fermi_level_per_eV_per_atom": 0.35, "mean_states_per_eV_per_atom_in_ranges_from_the_fermi_level": {"−1.5 to 0 eV": 0.74, "−0.3 to 0 eV": 0.37, "0 to 0.3 eV": 0.31, "0 to 1.5 eV": 0.71}, "shares_at_the_fermi_level_percent": {"Rh 4d": 42, "Fe 3d": 41, "B 2p": 6, "the rest": 11}, "states_at_the_fermi_level_per_eV_per_atom_of_its_element": {"Fe 3d": 0.72, "Rh 4d": 0.29, "Zn 3d": 0.016, "B 2p": 0.098}}, "ground_state": {"method": "r²SCAN", "program": "our DFT code", "energy_above_hull_meV_per_atom": 30, "magnetic_order": "ferromagnetic"}, "notes_on_the_results": {"notes": ["Within 1.5 eV of the Fermi level the density of states, per eV and atom and averaged over about 0.1 eV, is highest (1.32) at −1.35 eV. Within 1.5 eV of the Fermi level it is lowest (0.30) at +0.15 eV."]}, "run_times": {"this_property": ["Our DFT code, r²SCAN single point with density of states (20 atoms, 192 k-points, 1,127-point k-mesh for the density of states, spin-polarised): 2.9 min on 16 vCPUs (Intel Xeon)."]}}